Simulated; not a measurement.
{"formula": "Ti6AuIn", "space_group": "Pm-3", "property": "electric field gradients and quadrupole couplings", "method": {"name": "r²SCAN", "program": "dft", "known_error": "In our tests on 74 crystals, none a known magnet or with a U, 83 quadrupole couplings lay typically 10% from the measured ones, but small ones can be far off, and in four salts with nearly degenerate d orbitals Fe's Mössbauer splittings were mostly 1.6 to 3 times too large."}, "notes": ["The gradients are for atoms at rest. Vzz is the tensor's principal value of largest size. A coupling is the size of eQVzz/h, for the isotope's tabulated quadrupole moment Q (Stone, IAEA, INDC(NDS)-0833, 2021).", "Spin–orbit coupling is left out, which can move the gradients at and beside Au and In. In our tests it moved some heavy elements' by next to nothing, and Bi's in Bi₂Se₃ by over half."], "caution": "Some of these results are doubtful; see the notes after them.", "values": {"sites": {"Ti": {"Vzz_1e21_V_per_m2": 2.72, "asymmetry": 0.8, "Vzz_axis": "along ⟨100⟩ (towards a neighbouring Ti)", "isotope": "49Ti", "quadrupole_coupling_size_MHz": 16.2, "highest_NQR_line_MHz": 3.24}, "Au": {"Vzz_1e21_V_per_m2": null}, "In": {"Vzz_1e21_V_per_m2": -0.11, "asymmetry": 0.67, "isotope": "115In", "quadrupole_coupling_size_MHz": 2.14, "highest_NQR_line_MHz": 0.343}}}, "structure": {"cell": {"a": 5.16}, "sites": [["Ti", "6f", 0.2437, 0, 0.5], ["Au", "1a", 0, 0, 0], ["In", "1b", 0.5, 0.5, 0.5]], "relaxed_in": "r²SCAN", "starting_structure": "a calculated one from the Open Quantum Materials Database"}, "ground_state": {"method": "r²SCAN", "program": "dft", "energy_above_hull_meV_per_atom": 14, "magnetic_order": "antiferromagnetic"}, "notes_on_the_results": {"notes": ["In 10²¹ V/m², Vzz comes out as +0.14 (asymmetry 0.73) at Au. That isn't given as a value, since this run lacks the harder PAW data that we use for that element.", "At In, a coarser mesh of k-points may change the gradient by up to a quarter, or by 0.04 × 10²¹ V/m² where it is small.", "The gradients are those of the magnetic state, whose order, uneven filling of the orbitals or slight distortion can give a site a gradient or an asymmetry that the structure's symmetry forbids. Where it makes a site's atoms differ, the largest is given. Vzz runs from +2.06 to +2.72 at Ti. An NQR line leaves out the hyperfine field of that order, which would split it.", "The remaining notes are on the crystal's structure and ground state.", "DFT often gives a metal weak moments that the real one lacks, so this one's may not be real.", "In its magnetic order, a distortion strains the crystal by up to 0.3%, which is averaged out in the structure that is given."]}, "run_times": {"this_property": ["r²SCAN single point with electric field gradients, 2 runs (16 atoms, spin-polarised): 55 s (320 k-points) and 89 s (700 k-points) on 16 vCPUs (AMD EPYC)."]}}